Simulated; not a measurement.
{"formula": "CeEr3S6", "space_group": "P2_1/m", "property": "orbital make-up of the electronic states", "method": {"name": "r²SCAN, with Löwdin's projections of the states", "program": "our DFT code", "known_error": "In our tests on 61 crystals, our DFT code and VASP agreed within 0.05 eV on a centre and 1 point on a share nine times in ten, but another choice of orbitals often changes a share by 10 to 60% of itself, and typically moves a centre by 0.1 eV, or by 0.3 for an early metal's d and 0.7 for a metal's p."}, "notes": ["Our DFT code projects the states on free atoms' orbitals, made orthogonal by Löwdin's method, and our own script averages over energy, so counts and shares are approximate.", "A shell's centre is the mean energy of the middle 80% of its filled states, over all its element's atoms, and its marks are the means around their 10% and 90% points. Its count includes its share of the bonds, so a formally empty shell has one too.", "The shares of the highest filled and the lowest empty state are means over any states that are degenerate with them. Those within 0.3 eV can differ, since a flatter band nearby can outweigh that state.", "The rest of the states lies in shells that aren't named, such as most elements' outer s, or in no orbital, as between the atoms. Most metals' empty p shells aren't projected on, so their neighbours' counts and shares take in part of that weight.", "The d shells of Ce and Er are wide enough to take in part of the neighbours' states, so their weight in the filled states can be too high.", "These states are calculated without spin–orbit coupling, which would split Ce 4f.", "The remaining notes are on the crystal's structure and ground state.", "Er is calculated as trivalent, with its 4f electrons held in the core, so their moment and levels are left out. Its PAW file is pslibrary's, regenerated with an added f projector that was set by agreement with VASP.", "r²SCAN leaves the 4f electron of trivalent Ce at the Fermi level, which can make an insulator a metal. A partly filled 4f shell has several states in r²SCAN, and a calculation can end in one that is up to 0.1 eV per atom above the lowest.", "Beside the open 4f shell of trivalent Ce, Eu or Yb, the gap in r²SCAN usually opens at the 4f levels, and was 4 to 8 times too narrow in our tests on five oxides.", "r²SCAN can choose the wrong magnetic order, or give one to a crystal that really has none."], "caution": "The crystal's structure or ground state is in some doubt; see the notes after the results.", "values": {"filled_shells": {"Ce 5d": {"electrons_per_atom": 1.7, "centre_eV": null, "lower_mark_eV": null, "upper_mark_eV": -2.0}, "Ce 4f": {"electrons_per_atom": 1.2, "centre_eV": -0.24, "lower_mark_eV": -2.4, "upper_mark_eV": 0.0}, "Er 5d": {"electrons_per_atom": 1.8, "centre_eV": null, "lower_mark_eV": null, "upper_mark_eV": -2.1}, "S 3p": {"electrons_per_atom": 4.7, "centre_eV": -3.05, "lower_mark_eV": -4.5, "upper_mark_eV": -1.8}}, "shares_within_0.3_eV_of_the_valence_band_top_percent": {"Ce 4f": 97, "S 3p": 1, "Er 5d": 1, "Ce 5d": 1}, "shares_within_0.3_eV_of_the_conduction_band_bottom_percent": {"Ce 5d": 36, "Er 5d": 34, "Ce 4f": 16, "S 3p": 9, "the rest": 5}, "shares_of_the_highest_filled_state_percent": {"Ce 4f": 96, "S 3p": 2, "Er 5d": 1, "Ce 5d": 1}, "shares_of_the_lowest_empty_state_percent": {"Ce 5d": 38, "Er 5d": 37, "S 3p": 10, "Ce 4f": 8, "the rest": 6}, "other_spins_edge_below_the_valence_band_top_eV": 0.84, "other_spins_edge_above_the_conduction_band_bottom_eV": 0.13, "top_and_bottom_have_opposite_spins": false}, "structure": {"cell": {"a": 11.007, "b": 3.965, "c": 11.265, "beta": 108.86}, "sites": [["Ce", "2e", 0.0498, 0.25, 0.1949], ["Er", "2e", 0.1611, 0.25, 0.5872], ["Er", "2e", 0.4429, 0.25, 0.3333], ["Er", "2e", 0.679, 0.25, 0.0012], ["S", "2e", 0.12, 0.25, 0.9633], ["S", "2e", 0.3935, 0.25, 0.5576], ["S", "2e", 0.478, 0.25, 0.1116], ["S", "2e", 0.7318, 0.25, 0.7709], ["S", "2e", 0.8025, 0.25, 0.2511], ["S", "2e", 0.918, 0.25, 0.5922]], "relaxed_in": "r²SCAN", "starting_structure": "a calculated one from the Materials Project"}, "ground_state": {"method": "r²SCAN", "program": "our DFT code", "energy_above_hull_meV_per_atom": 0, "magnetic_order_without_the_4f_moments_of_Er": "ferromagnetic", "kind_of_order_is_decided_in_this_method": false}, "notes_on_the_results": {"notes": ["Part of Ce 5d lies far down, among the s bands, which pull its lower mark down to −12.4 eV, and can pull its centre too, which comes out at −4.31 eV, so neither is given as a value.", "Part of Er 5d lies far down, among the s bands, which pull its lower mark down to −12.7 eV, and can pull its centre too, which comes out at −4.53 eV, so neither is given as a value.", "Energies are from the valence-band top, and states are counted down to −12 eV, or −17 for Ce 5d, Er 5d and S 3p. A shell may have gaps between its marks, so its centre is a mean and needn't be a level. Weight in a distant band can pull a mark far out, and the centre too.", "The remaining notes are on the crystal's structure and ground state.", "One compound that might be among its lowest competing phases, CeErS₃ (from the Materials Project, space group Pnma, with 60 atoms in its primitive cell), went uncalculated, so the energy above the hull may be too low.", "The magnetic order is undecided, since the lowest states are too close to rank with confidence.", "The gap depends on the order: in r²SCAN and on the same k-points, another state, with opposed spins and no net moment, has a gap that is 0.06 eV wider."]}, "run_times": {"this_property": ["Our DFT code, r²SCAN single point with density of states, with its SCF unconverged (40 atoms, 36 k-points, 252-point k-mesh for the density of states, spin-polarised): 9.0 min on 16 vCPUs (AMD EPYC).", "Our DFT code, r²SCAN single point with density of states (40 atoms, 36 k-points, 252-point k-mesh for the density of states, spin-polarised): 18 min on 32 vCPUs (AMD EPYC).", "Together these used 12 vCPU-hours."]}}